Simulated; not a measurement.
{"formula": "Rh3Al4", "space_group": "R-3m", "property": "orbital make-up of the electronic states", "method": {"name": "r²SCAN, with Löwdin's projections of the states", "program": "our DFT code", "known_error": "In our tests on 61 crystals, our DFT code and VASP agreed within 0.05 eV on a centre and 1 point on a share nine times in ten, but another choice of orbitals often changes a share by 10 to 60% of itself, and typically moves a centre by 0.1 eV, or by 0.3 for an early metal's d and 0.7 for a metal's p."}, "notes": ["Our DFT code projects the states on free atoms' orbitals, made orthogonal by Löwdin's method, and our own script averages over energy, so counts and shares are approximate.", "A shell's centre is the mean energy of the middle 80% of its filled states, over all its element's atoms, and its marks are the means around their 10% and 90% points. Its count includes its share of the bonds, so a formally empty shell has one too.", "Energies are from the Fermi level, and states are counted down to −12 eV, or −17 for Al 3p. A shell may have gaps between its marks, so its centre is a mean and needn't be a level. Weight in a distant band can pull a mark far out, and the centre too.", "Densities of states are of both spins, and are converged to about 5%, except beside narrow peaks and in dips. Those at the Fermi level are averaged over about 0.1 eV, so beside a steep edge they take in its tail.", "The rest of the states lies in shells that aren't named, such as most elements' outer s, or in no orbital, as between the atoms. Most metals' empty p shells aren't projected on, so their neighbours' counts and shares take in part of that weight."], "values": {"filled_shells": {"Rh 4d": {"electrons_per_atom": 8.5, "centre_eV": -2.88, "lower_mark_eV": -5.2, "upper_mark_eV": -1.2}, "Al 3p": {"electrons_per_atom": 2.0, "centre_eV": -3.75, "lower_mark_eV": -7.3, "upper_mark_eV": -0.7}}, "states_at_the_fermi_level_per_eV_per_atom": 0.48, "mean_states_per_eV_per_atom_in_ranges_from_the_fermi_level": {"−1.5 to 0 eV": 0.56, "−0.3 to 0 eV": 0.51, "0 to 0.3 eV": 0.36, "0 to 1.5 eV": 0.22}, "shares_at_the_fermi_level_percent": {"Rh 4d": 47, "Al 3p": 40, "the rest": 13}, "states_at_the_fermi_level_per_eV_per_atom_of_its_element": {"Rh 4d": 0.52, "Al 3p": 0.33}}, "structure": {"cell": {"a": 4.187, "c": 20.204}, "sites": [["Rh", "3a", 0, 0, 0], ["Rh", "6c", 0, 0, 0.2527], ["Al", "6c", 0, 0, 0.1291], ["Al", "6c", 0, 0, 0.3815]], "relaxed_in": "r²SCAN", "starting_structure": "a calculated one from the Alexandria database"}, "ground_state": {"method": "r²SCAN", "program": "our DFT code", "energy_above_hull_meV_per_atom": 64, "magnetic_order": "none"}, "notes_on_the_results": {"notes": ["Within 1.5 eV of the Fermi level the density of states, per eV and atom and averaged over about 0.1 eV, is highest (1.31) at the lower end of that range. Within 1.5 eV of the Fermi level it is lowest (0.13) at +1.30 eV."]}, "run_times": {"this_property": ["Our DFT code, r²SCAN single point with density of states (7 atoms, 10×10×10 k-mesh, 18×18×18 k-mesh for the density of states): 31 s on 16 vCPUs (Intel Xeon)."]}}